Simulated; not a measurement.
{"formula": "Mg8RuPt2", "space_group": "Immm", "property": "Mössbauer parameters", "of": {"nucleus": "99Ru"}, "method": {"name": "r²SCAN", "program": "dft", "known_error": "In our tests its isomer shifts missed 11 measured ones by 0.06 mm/s on average, of a range of 1.9."}, "notes": ["The parameters are for atoms at rest. Velocities are for the γ ray of 89.4 keV. The coupling is eQVzz, for the excited level's tabulated quadrupole moment Q of +231 mb (Stone, IAEA, INDC(NDS)-0833, 2021).", "The isomer shift is against Ru metal, from the density at the nucleus by a straight line that is fitted to the measured shifts of 11 sites. Four of those are complex ions, which we calculated in salts of our own choice. We haven't compared this nucleus's calculated couplings with measured ones.", "Spin–orbit coupling is left out, which can move the gradients at and beside Pt. In our tests it moved some heavy elements' by next to nothing, and Bi's in Bi₂Se₃ by over half."], "values": {"sites": {"Ru": {"isomer_shift_mm_per_s": -0.43, "quadrupole_coupling_mm_per_s": -0.43, "Vzz_1e21_V_per_m2": -5.56, "asymmetry": 0.31, "Vzz_axis": "along b"}}}, "structure": {"cell": {"a": 4.382, "b": 7.354, "c": 12.159}, "sites": [["Mg", "4g", 0, 0.3097, 0], ["Mg", "4i", 0, 0, 0.1408], ["Mg", "8l", 0, 0.2174, 0.3456], ["Ru", "2b", 0, 0.5, 0.5], ["Pt", "4j", 0.5, 0, 0.3004]], "relaxed_in": "r²SCAN", "starting_structure": "a calculated one from the Alexandria database"}, "ground_state": {"method": "r²SCAN", "program": "dft", "energy_above_hull_meV_per_atom": 58, "magnetic_order": "none"}, "notes_on_the_results": {"notes": ["By Löwdin's projections, Ru's d orbitals hold 8.24 electrons, and dxy + dx²−y² − (dxz + dyz)/2 − dz² is −0.01, with z along the axis of Vzz. These counts move charge from anions to cations, so they compare only between sites with like neighbours, and to about 0.03 electron. A positive imbalance makes Vzz more positive, but uneven p orbitals, which aren't counted, often outweigh it."]}, "run_times": {"this_property": ["r²SCAN single point with electric field gradients (11 atoms, 960 k-points): 11 s on 16 vCPUs (AMD EPYC).", "r²SCAN single point with electric field gradients (11 atoms, 480 k-points): 21 s on 4 vCPUs (AMD EPYC).", "r²SCAN single point (11 atoms, 480 k-points): 36 s on 4 vCPUs (AMD EPYC).", "Together these used 6.7 vCPU-minutes."]}}